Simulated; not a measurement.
{"material": "amorphous Al₅₄Si₄₆ oxide", "family": "amorphous high-κ oxides", "design": {"base": "Al", "second": "Si", "second_percent": 46, "third": null, "third_percent": 0, "fourth": null, "fourth_percent": 0, "nitrogen": 0}, "nominal_atomic_percent": {"Al": 19.78, "O": 63.37, "Si": 16.85}, "method": "One cell of this glass, which learned potentials quenched from the melt and DFT then relaxed. One cell's values scatter about the glass's. Springs kept the hot anions from pairing. So fast a quench leaves more disorder than a real glass has, and the composition may really crystallise or unmix. VASP then calculated the cells in r²SCAN+rVV10 at one k-point, without spin. A cell counts as relaxed if no force is over 0.15 eV/Å. A learned potential proposes how the ions follow a strain or a field, and directions in which it slides are pinned. That can leave one cell's modulus a fifth too high. The moduli are Voigt's averages, an upper bound. Neighbours are counted within 1.32 times the cation's usual distance to its three nearest anions, and their means are over the cations. The mean bond length averages each kind of bond's median. The formation energy is from the elements' crystals and molecules, whose runs had their own cutoff and k-meshes, with no correction. The electrons' responses are plain r²SCAN's. The spectrum is of independent electrons on a finer mesh, with the empty bands raised by HSE06's shift. Tauc's line is fitted where α is 30,000 to 200,000 per cm, and no gap is given where it ends well below the cells' lowest transitions. The index is at 633 nm, from ε∞ in a finite field, with that spectrum's dispersion.", "check_against_measurements": {"summary": "Against measurements on dense films and bulk glasses of oxides and oxynitrides, this method's mean error, and its root-mean-square error in a change, were: density 1% low and 5% (45 cases); Young's modulus 18% low and 21% (29 cases); index 1% high and 3% (34 cases); dielectric constant κ 3% low and 37% (76 cases); Tauc gap 13% low and 23% (31 cases, and 1 with no value). Over amorphous materials of all sorts, they were 1% high and 2% for 50 bond lengths, and 1% high and 13% for 53 coordination numbers. No formation energy or thermal conductivity was compared.", "properties": {"density": {"bar": "met", "least_change_taken_as_resolved": "12%"}, "Young's modulus": {"bar": "missed, with an error in a change of 21% (23% among films), against a bar of 11% and 64% for predicting no change", "least_change_taken_as_resolved": "26%"}, "refractive index": {"bar": "missed, with an error in a change of 4.1% among films, against a bar of 3.5% and 19% for predicting no change", "least_change_taken_as_resolved": "7%"}, "dielectric constant κ": {"bar": "missed, with an error in a change of 37% (45% among films), against a bar of 15% and 90% for predicting no change", "least_change_taken_as_resolved": "57%"}, "Tauc gap": {"bar": "missed, with an error in a change of 23%, against a bar of 9% and 39% for predicting no change", "least_change_taken_as_resolved": "26%"}, "mean bond length": {"bar": "missed, with an error in a change of 2.7% among films, against a bar of 2% and 22% for predicting no change", "least_change_taken_as_resolved": "4%"}, "mean coordination number": {"bar": "missed, with an error in a change of 13% (15% among films), against a bar of 10% and 69% for predicting no change", "least_change_taken_as_resolved": "17%"}}}, "atoms_in_the_cell": {"Al": 20, "O": 64, "Si": 17}, "density_g_per_cm3": 2.738, "youngs_modulus_gpa": 97.047, "mean_coordination": 4.27, "mean_bond_length_angstrom": 1.731, "formation_energy_ev_per_atom": -3.035, "static_dielectric_constant": 6.021, "refractive_index": 1.585, "tauc_gap_ev": 6.08, "bulk_modulus_gpa": 61.504, "shear_modulus_gpa": 39.226, "electronic_dielectric_constant": 2.481, "hse06_gap_between_levels_at_gamma_ev": 5.134, "failures": [], "structure_from_the_learned_potential": {"cubic_cell_side_angstrom": 10.752, "positions_angstrom": {"Al": [[1.437, 7.077, 7.8], [8.686, 1.459, 9.378], [2.002, 7.076, 2.027], [9.353, 8.234, 2.087], [8.684, 8.795, 5.798], [4.429, 10.31, 7.098], [3.606, 6.503, 10.027], [8.748, 1.482, 6.138], [2.792, 9.361, 9.375], [1.962, 10.393, 2.474], [9.018, 4.773, 10.132], [4.868, 5.337, 4.786], [3.343, 3.591, 6.21], [6.859, 6.585, 9.822], [0.171, 1.651, 0.973], [0.972, 4.813, 0.01], [0.711, 7.46, 4.56], [2.658, 2.384, 0.999], [10.14, 5.621, 2.512], [8.939, 7.604, 8.365]], "O": [[5.116, 3.692, 5.675], [2.458, 7.48, 3.947], [8.408, 6.042, 9.029], [1.277, 6.795, 0.259], [10.318, 1.656, 2.582], [2.647, 8.872, 1.87], [1.1, 3.178, 0.658], [3.695, 6.924, 1.063], [4.134, 9.26, 10.478], [4.822, 0.798, 5.758], [10.084, 5.248, 0.729], [0.813, 2.938, 6.921], [2.732, 7.567, 8.861], [1.285, 5.419, 7.425], [9.774, 8.26, 0.41], [5.985, 5.982, 3.644], [9.816, 2.399, 5.051], [10.428, 8.784, 5.149], [2.69, 2.166, 5.581], [6.397, 0.508, 1.747], [8.098, 9.373, 2.415], [8.983, 10.626, 5.179], [3.932, 9.287, 5.526], [9.193, 1.593, 7.753], [1.273, 9.382, 10.228], [5.92, 10.059, 3.955], [7.418, 0.235, 9.411], [3.558, 3.698, 7.886], [7.248, 5.274, 0.265], [10.727, 7.615, 8.794], [1.089, 3.27, 4.106], [5.214, 6.551, 9.51], [3.16, 4.723, 4.619], [0.785, 0.603, 5.314], [5.425, 3.861, 9.705], [1.804, 0.867, 1.28], [2.845, 4.866, 10.098], [8.468, 9.256, 7.532], [9.869, 1.148, 10.543], [7.546, 7.987, 4.745], [5.526, 8.72, 1.851], [3.219, 3.269, 2.383], [9.464, 4.171, 3.057], [8.033, 3.181, 10.004], [7.919, 2.139, 3.243], [3.312, 0.093, 3.48], [8.552, 6.693, 2.716], [3.053, 10.357, 8.032], [7.452, 8.249, 9.428], [6.245, 3.047, 1.337], [9.563, 4.557, 6.929], [7.111, 1.98, 5.946], [0.192, 7.394, 2.705], [7.997, 5.425, 5.034], [4.355, 6.696, 5.782], [5.879, 9.666, 7.685], [3.491, 2.302, 10.259], [5.469, 2.068, 3.687], [1.826, 7.756, 6.214], [9.171, 7.128, 6.655], [1.54, 5.324, 2.493], [0.373, 9.993, 3.123], [10.583, 5.976, 4.826], [10.658, 4.305, 9.276]], "Si": [[9.346, 5.709, 5.85], [3.247, 7.751, 5.38], [4.473, 10.506, 4.464], [2.259, 4.091, 3.359], [9.45, 2.656, 3.449], [5.731, 2.208, 5.277], [0.219, 4.231, 7.657], [6.577, 9.816, 2.465], [4.105, 8.533, 1.128], [1.048, 2.239, 5.431], [0.39, 8.074, 10.372], [6.552, 1.947, 2.462], [7.458, 6.563, 3.981], [3.83, 3.622, 9.441], [6.652, 3.777, 10.726], [10.524, 10.354, 4.584], [7.2, 9.667, 8.578]]}}, "structure_relaxed_by_dft": {"cubic_cell_side_angstrom": 10.737, "positions_angstrom": {"Al": [[1.434, 7.061, 7.784], [8.683, 1.468, 9.365], [1.999, 7.063, 2.023], [9.346, 8.223, 2.088], [8.668, 8.779, 5.793], [4.421, 10.297, 7.089], [3.609, 6.497, 10.004], [8.73, 1.471, 6.126], [2.787, 9.36, 9.364], [1.955, 10.379, 2.465], [9.011, 4.774, 10.133], [4.865, 5.331, 4.784], [3.326, 3.599, 6.197], [6.859, 6.582, 9.808], [0.194, 1.659, 0.951], [0.973, 4.818, 0.018], [0.713, 7.441, 4.546], [2.672, 2.384, 1.0], [10.132, 5.608, 2.534], [8.93, 7.597, 8.352]], "O": [[5.109, 3.698, 5.67], [2.462, 7.461, 3.939], [8.404, 6.035, 9.019], [1.278, 6.773, 0.251], [10.31, 1.665, 2.552], [2.641, 8.854, 1.873], [1.118, 3.184, 0.66], [3.69, 6.908, 1.057], [4.128, 9.256, 10.469], [4.809, 0.803, 5.761], [10.072, 5.238, 0.746], [0.802, 2.907, 6.931], [2.726, 7.56, 8.847], [1.283, 5.404, 7.393], [9.755, 8.235, 0.408], [5.956, 5.984, 3.618], [9.809, 2.374, 5.038], [10.406, 8.76, 5.13], [2.681, 2.166, 5.573], [6.361, 0.503, 1.74], [8.094, 9.365, 2.421], [8.963, 10.604, 5.177], [3.927, 9.275, 5.521], [9.17, 1.601, 7.738], [1.275, 9.368, 10.228], [5.916, 10.06, 3.961], [7.413, 0.247, 9.415], [3.56, 3.694, 7.871], [7.244, 5.275, 0.27], [10.718, 7.603, 8.777], [1.079, 3.268, 4.102], [5.216, 6.548, 9.487], [3.154, 4.718, 4.619], [0.79, 0.586, 5.305], [5.431, 3.849, 9.684], [1.814, 0.87, 1.273], [2.847, 4.861, 10.08], [8.46, 9.244, 7.526], [9.904, 1.16, 10.484], [7.518, 7.981, 4.745], [5.52, 8.697, 1.868], [3.226, 3.267, 2.385], [9.421, 4.166, 3.067], [8.037, 3.177, 10.007], [7.91, 2.099, 3.236], [3.302, 0.096, 3.471], [8.543, 6.691, 2.721], [3.039, 10.349, 8.016], [7.445, 8.243, 9.421], [6.24, 3.051, 1.344], [9.546, 4.539, 6.909], [7.101, 1.98, 5.935], [0.2, 7.384, 2.696], [7.957, 5.419, 5.03], [4.354, 6.683, 5.791], [5.875, 9.664, 7.675], [3.504, 2.291, 10.246], [5.454, 2.067, 3.686], [1.816, 7.745, 6.201], [9.16, 7.116, 6.642], [1.531, 5.315, 2.491], [0.361, 9.977, 3.104], [10.548, 5.961, 4.79], [10.646, 4.318, 9.267]], "Si": [[9.32, 5.695, 5.834], [3.245, 7.738, 5.375], [4.461, 10.502, 4.462], [2.255, 4.085, 3.358], [9.435, 2.645, 3.437], [5.715, 2.208, 5.278], [0.215, 4.212, 7.648], [6.569, 9.803, 2.471], [4.102, 8.519, 1.132], [1.034, 2.227, 5.426], [0.39, 8.057, 10.356], [6.535, 1.94, 2.461], [7.43, 6.562, 3.968], [3.832, 3.615, 9.427], [6.65, 3.775, 10.716], [10.504, 10.33, 4.574], [7.195, 9.665, 8.576]]}}, "run_times": ["melt and quench on the learned potential PET-MAD-S 1.6 (with VASP's single points, to correct its pressure), 6 runs (101 atoms): 6,151 to 7,546 s each on 4 vCPUs (AMD EPYC).", "r²SCAN+rVV10 relaxation in VASP, 6 runs (101 atoms): 190 to 392 s each on 16 vCPUs (AMD EPYC, Intel Xeon).", "r²SCAN response to a field in VASP, 4 runs (101 atoms): 513 to 1,297 s each on 16 vCPUs (AMD EPYC, Intel Xeon).", "r²SCAN+rVV10 force constants in VASP, 4 runs (101 atoms): 355 to 658 s each on 16 vCPUs (AMD EPYC).", "r²SCAN+rVV10 elastic constants in VASP, 5 runs (101 atoms): 469 to 1,072 s each on 16 vCPUs (AMD EPYC, Intel Xeon).", "HSE06 levels in VASP, 4 runs (101 atoms): 97 to 176 s each on 16 vCPUs (AMD EPYC, Intel Xeon).", "r²SCAN optical spectrum in VASP, 4 runs (101 atoms): 340 to 566 s each on 16 vCPUs (AMD EPYC).", "r²SCAN+rVV10 elastic constants in VASP, with no result: 901 s on 16 vCPUs (AMD EPYC)."]}